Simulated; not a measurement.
{"material": "Pm-3m Ti₃AlN(100) on P6₃/mmc NbSe₂(0001)", "family": "joints between two conductors", "design": {"substrate": "NbSe2", "film": "Ti3AlN", "fit": 1}, "method": "One abrupt interface between two stoichiometric slabs in vacuum, at 0 K, with the film strained to the substrate. Indices are on the axes of each space group's standard setting. Each crystal was relaxed beforehand in r²SCAN+rVV10 in VASP. The learned potential PET-MAD ranked its faces and endings, and with D3 chose the arrangement, and but for magnetic metals and some other magnets set the film's thinning and inner displacements and each slab's far face, which DFT holds as they are. r²SCAN+rVV10 in our DFT code (PAW, 480 eV, dipole correction) relaxed up to 6 Å on each side of the interface, and the same atoms of each slab alone, for up to three pairs of endings. The values are those of the pair with the highest work of separation less the cost of its two cuts, which is the potential's less what the bare slabs gain in DFT.", "check_against_measurements": {"summary": "The works were compared with published values for 30 pairs. The 6 pairs of solid elements, whose values rest on estimated surface energies, were 0.27 J/m² off (root mean square), but the 24 of a metal on a carbide, nitride or boride, mostly measured as liquid drops and then raised by 28% (the median by which the solid metals' calculated surface energies exceed their liquids' measured surface tensions), were 1.3 J/m² too high on average, and their differences hardly beat predicting none (1.15 against 1.26 J/m²). The work functions of 41 faces, nearly all of elements, were 0.31 eV off, and 0.11 eV too low on average. Works between other compounds, and the distance, are unchecked. About a fifth of the library was added after this comparison: most of its magnets, ordered alloys and semimetals, every crystal of over 24 atoms, and those with Pr, Nd or a noble gas.", "properties": {"work of separation": {"bar": "missed, with an error in a change of 1.18 J/m², against a bar of 0.45 and 1.44 for predicting no change", "least_change_taken_as_resolved": "1.45 J/m²"}, "contact potential": {"bar": "missed, with an error in a change of 0.41 eV, against a bar of 0.30 and 0.82 for predicting no change", "least_change_taken_as_resolved": "0.45 eV"}}}, "warnings": ["Nothing tests how far the two crystals would react in time, or whether this interface could be grown. Other faces, endings or oxygen contents can give very different values."], "substrate": {"formula": "NbSe2", "space_group": "P6_3/mmc", "lattice_lengths_A": [3.467, 3.467, 12.687], "face": "(0001)", "cells_in_the_ending": 1, "outer_planes_before_relaxing": "Se, Nb at 1.7 Å", "on_the_relaxed_bare_face": "each element's outermost atom lies at a depth of 0.0 Å for Se and 1.7 Å for Nb", "bare_work_function_eV": 5.78}, "film": {"formula": "Ti3AlN", "space_group": "Pm-3m", "lattice_lengths_A": [4.11, 4.11, 4.11], "face": "(100)", "cells_in_the_ending": 1, "outer_planes_before_relaxing": "TiAl, Ti₂N at 2.1 Å", "on_the_relaxed_bare_face": "each element's outermost atom lies at a depth of 0.0 Å for Ti, 0.0 Å for Al and 2.0 Å for N", "note": "The lattice lengths are the unstrained crystal's, and the bare levels the strained film's.", "bare_work_function_eV": 4.02}, "fit": "3 cells of Ti₃AlN(100) on 5 of NbSe₂(0001), with [011] along [1-100], in 52.0 Å² and 75 atoms; the film is strained by +3.3% and −0.6% in the plane and −1.2% along its normal", "values": {"work_of_separation_J_per_m2": 2.0, "shortest_distance_across_A": 2.51, "contact_potential_eV": -1.76}, "standard_errors": {"work_of_separation_J_per_m2": 0.06, "contact_potential_eV": 0.1, "shortest_distance_across_A": 0.01}, "definitions": {"work_of_separation_J_per_m2": "The energy to part the interface into two relaxed slabs, with the film still strained.", "shortest_distance_across_A": "The shortest distance between an atom of the substrate and one of the film.", "contact_potential_eV": "The film's work function less the substrate's, on the bare faces that join.", "standard_errors": "Rough allowances for tied endings, a field in a slab, charge in r²SCAN's bands or a semimetal's gap on the k-mesh. They aren't statistical, and leave out the method's own error."}, "search": ["the learned potential PET-MAD, with D3's dispersion, relaxed 32 placings of 2 pairs of endings, and has a work of separation of 2.22 J/m² for this one", "NbSe₂ ends, before relaxing and in one cell of its face, in Se, Nb at 1.7 Å", "Ti₃AlN ends, before relaxing and in one cell of its face, in TiAl, Ti₂N at 2.1 Å"], "other_endings": ["in the same DFT with Ti₃AlN ending in Ti₂N, TiAl at 2.1 Å, which ranks 0.14 J/m² behind: contact potential −1.96 eV and work of separation 1.89 J/m², with a bare work function of 3.82 eV for Ti₃AlN and Ti–Se nearest across (its joined cell's furthest atom, of Ti, moved 0.78 Å)", "another pair of endings ties with the first, in this ranking or in the potential's alone, so its values could have come first"], "bonding": "shortest distance across 2.51 Å (Al–Se, the film's atom first); contacts within 1.17 times their covalent radii and 0.7 Å of both atoms' shortest: Al–Se 5.8 per nm² at 2.51–2.64 Å, Ti–Se 13.5 per nm² at 2.55–2.96 Å", "structure": {"cell_A": [[0.0, 6.004, 0.0], [-8.666, -3.002, 0.0], [0.0, 0.0, 35.84]], "symbols": "Se Nb Se Se Nb Se Se Nb Se Se Nb Se Se Nb Se Se Nb Se Se Nb Se Se Nb Se Se Nb Se Se Nb Se Ti Ti N Ti Al Ti Ti N Ti Al Ti Ti N Ti Al Ti Ti N Ti Al Ti Ti N Ti Al Ti Ti N Ti Al Ti Ti N Ti Al Ti Ti N Ti Al Ti Ti N Ti Al", "substrate_atoms": 30, "positions_from_the_learned_potential_A": [[-6.94, 2.0, 6.95], [-6.94, 0.0, 8.62], [-6.94, 2.01, 10.27], [-5.14, 0.99, 13.24], [-6.9, -0.02, 14.81], [-5.26, 0.97, 16.67], [-3.48, 2.0, 6.95], [-3.47, 0.0, 8.62], [-3.47, 2.01, 10.27], [-1.78, 0.99, 13.25], [-3.46, 0.02, 14.96], [-1.66, 0.98, 16.67], [-5.21, -1.0, 6.95], [-5.21, 3.0, 8.62], [-5.21, -1.0, 10.27], [-3.46, 4.03, 13.29], [-5.18, 2.98, 14.89], [-3.46, 3.96, 16.61], [-0.01, 2.0, 6.95], [-0.01, 0.0, 8.62], [-0.01, 2.01, 10.27], [-6.9, -2.03, 13.2], [-0.01, 5.99, 14.82], [-6.95, -1.99, 16.49], [-1.74, 5.0, 6.95], [-1.74, 3.0, 8.62], [-1.74, 5.01, 10.27], [-0.02, 3.97, 13.2], [-1.73, 2.98, 14.9], [-8.63, 1.01, 16.49], [-4.9, 1.44, 28.56], [-7.79, 1.45, 28.56], [-6.35, 2.94, 28.89], [-6.35, 2.95, 26.72], [-6.35, -0.05, 26.73], [-4.9, 1.45, 24.7], [-7.79, 1.45, 24.69], [-6.35, 2.95, 24.7], [-6.37, 2.95, 22.7], [-6.35, -0.06, 22.7], [-4.89, 1.45, 20.75], [-7.74, 1.37, 20.65], [-6.35, 2.93, 20.68], [-6.24, 2.85, 18.66], [-6.36, -0.12, 18.85], [-2.01, 4.45, 28.56], [-4.91, -1.56, 28.56], [-3.46, -0.06, 28.89], [-3.46, -0.05, 26.72], [-3.46, 2.95, 26.73], [-2.02, 4.45, 24.7], [-4.9, -1.56, 24.69], [-3.46, -0.05, 24.7], [-3.46, -0.05, 22.69], [-3.46, 2.97, 22.7], [-1.99, 4.49, 20.7], [-4.93, -1.52, 20.7], [-3.46, -0.04, 20.64], [-3.46, 0.0, 18.58], [-3.47, 3.0, 18.96], [-7.79, -1.56, 28.56], [-2.02, 1.45, 28.56], [-0.57, 2.94, 28.89], [-0.57, 2.95, 26.72], [-0.57, -0.05, 26.73], [-7.79, -1.55, 24.7], [-2.02, 1.45, 24.69], [-0.57, 2.95, 24.7], [-0.55, 2.95, 22.7], [-0.57, -0.06, 22.7], [-7.85, -1.63, 20.65], [-2.03, 1.45, 20.75], [-0.58, 2.93, 20.68], [-0.69, 2.85, 18.66], [-0.56, -0.12, 18.84]], "relaxed_positions_A": [[-6.94, 2.0, 6.95], [-6.94, 0.0, 8.62], [-6.94, 2.01, 10.27], [-5.16, 0.98, 13.27], [-6.91, -0.04, 14.84], [-5.26, 0.97, 16.68], [-3.48, 2.0, 6.95], [-3.47, 0.0, 8.62], [-3.47, 2.01, 10.27], [-1.76, 0.98, 13.27], [-3.46, -0.0, 14.96], [-1.66, 0.97, 16.68], [-5.21, -1.0, 6.95], [-5.21, 3.0, 8.62], [-5.21, -1.0, 10.27], [-3.46, 4.02, 13.29], [-5.18, 2.98, 14.9], [-3.46, 3.96, 16.62], [-0.01, 2.0, 6.95], [-0.01, 0.0, 8.62], [-0.01, 2.01, 10.27], [-6.91, -2.04, 13.22], [-0.01, 5.97, 14.84], [-6.94, -2.02, 16.5], [-1.74, 5.0, 6.95], [-1.74, 3.0, 8.62], [-1.74, 5.01, 10.27], [-0.01, 3.96, 13.22], [-1.73, 2.98, 14.9], [-8.64, 0.98, 16.49], [-4.9, 1.46, 28.6], [-7.79, 1.46, 28.6], [-6.34, 2.96, 28.93], [-6.35, 2.96, 26.76], [-6.35, -0.04, 26.77], [-4.9, 1.46, 24.74], [-7.79, 1.46, 24.73], [-6.35, 2.96, 24.75], [-6.37, 2.96, 22.72], [-6.35, -0.05, 22.73], [-4.88, 1.48, 20.76], [-7.72, 1.39, 20.68], [-6.35, 2.97, 20.7], [-6.25, 2.89, 18.69], [-6.34, -0.09, 18.84], [-2.01, 4.46, 28.6], [-4.9, -1.54, 28.6], [-3.46, -0.04, 28.93], [-3.46, -0.04, 26.76], [-3.46, 2.96, 26.77], [-2.01, 4.46, 24.74], [-4.9, -1.54, 24.73], [-3.46, -0.04, 24.75], [-3.46, -0.06, 22.72], [-3.46, 2.98, 22.73], [-1.98, 4.5, 20.72], [-4.93, -1.51, 20.72], [-3.46, -0.02, 20.67], [-3.46, 0.02, 18.63], [-3.46, 2.99, 18.94], [-7.79, -1.55, 28.6], [-2.01, 1.46, 28.6], [-0.57, 2.96, 28.93], [-0.57, 2.96, 26.76], [-0.57, -0.04, 26.77], [-7.79, -1.54, 24.74], [-2.01, 1.46, 24.73], [-0.57, 2.96, 24.75], [-0.55, 2.96, 22.72], [-0.57, -0.05, 22.73], [-7.87, -1.61, 20.68], [-2.03, 1.48, 20.75], [-0.56, 2.97, 20.7], [-0.67, 2.89, 18.69], [-0.57, -0.09, 18.84]], "largest_force_eV_per_A": 0.016}, "run_times": ["structure search with the learned potential PET-MAD and D3 (75 atoms): 120 s on 16 vCPUs (AMD EPYC).", "r²SCAN+rVV10 relaxation of a slab in our DFT code, 5 runs (30 to 75 atoms): 26 to 178 s each on 16 vCPUs (AMD EPYC, Intel Xeon).", "r²SCAN+rVV10 single point of a slab in our DFT code, 5 runs (30 to 75 atoms): 16 to 132 s each on 16 vCPUs (AMD EPYC, Intel Xeon)."]}